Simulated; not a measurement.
{"formula": "Cs2NdHoO4", "space_group": "P-3m1", "property": "band gap", "method": {"name": "HSE06, without phonons or spin–orbit coupling", "program": "our DFT code", "known_error": "In our tests on crystals other than halides to which it gave 4 to 6 eV, HSE06 missed 14 measured band gaps by 0.4 eV on average, nearly always too narrow, and 28 edges of absorption by as much, either way."}, "notes": ["Real 4f levels can lie within the gap, and absorb light below it.", "The remaining notes are on the crystal's structure and ground state.", "Nd and Ho are calculated as trivalent, with their 4f electrons held in the core, so those moments and levels are left out. Their PAW files are pslibrary's, regenerated with an added f projector that was set by agreement with VASP."], "values": {"band_gap_eV": 4.18, "gap_type": "indirect", "valence_top_at": "Γ", "conduction_bottom_at": "M", "least_direct_gap_eV": 4.34, "least_direct_gap_at": "M"}, "structure": {"cell": {"a": 3.596, "c": 13.723}, "sites": [["Cs", "2d", "1/3", "2/3", 0.2542], ["Nd", "1a", 0, 0, 0], ["Ho", "1b", 0, 0, 0.5], ["O", "2d", "1/3", "2/3", 0.5791], ["O", "2d", "1/3", "2/3", 0.9115]], "relaxed_in": "r²SCAN", "starting_structure": "a calculated one from the Open Quantum Materials Database"}, "ground_state": {"method": "r²SCAN", "program": "our DFT code", "energy_above_hull_meV_per_atom": 16, "band_gap_eV": 3.3, "magnetic_order_without_4f_moments": "none"}, "run_times": {"this_property": ["Our DFT code, HSE06 single point with band energies (8 atoms, 36 k-points, bands at 4 k-points): 46 s on 16 vCPUs (Intel Xeon)."]}}